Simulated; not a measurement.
{"formula": "Ca5MgZn6", "space_group": "Immm", "property": "relaxed structure and formation energy", "method": {"name": "r²SCAN", "program": "dft", "known_error": "On alloys and other crystals with few anions or none in our tests, it missed measured formation enthalpies by 0.05 eV per atom and volumes by 1.5% on average. Its competing phases and elements may have used any of our builds. Put on one zero, their energies agreed within 0.13 meV per atom in nine of ten, but about one magnetic run in fifty ended in another state."}, "notes": ["A learned potential took the relaxation's first steps, and DFT finished it. No distortion of lower symmetry was looked for, except any that an order of spins or orbitals brings, so the crystal may be unstable against one.", "The hull is built from a list of measured and predicted phases of these elements, in the same method. Most of those were relaxed by a learned potential and then loosely by DFT, which in a few left the potential's cell as it was.", "The states at the Fermi level are averaged over about 0.1 eV.", "A label such as Ca1 counts that element's sites, in the structure's order.", "The formation energy is relative to fcc Ca, hcp Mg and hcp Zn.", "Our list of phases has no other structure of this formula, so none was compared."], "values": {"formation_energy_eV_per_atom": -0.195, "energy_above_hull_meV_per_atom": 66, "cohesive_energy_eV_per_atom": 1.94, "band_gap_eV": 0.0, "states_at_fermi_level_per_eV_per_atom": 0.6, "unenhanced_sommerfeld_coefficient_mJ_per_K2_per_mol_of_atoms": 1.42, "density_g_per_cm3": 3.7, "volume_Å3_per_atom": 23.06, "magnetic_order": "none", "dimensions_of_bonding": 3, "is_polar": false, "nearest_neighbours_Å": {"Mg–Zn": 2.91, "Ca–Zn": 3.03}, "neighbours": {"Ca1": "8 Zn (4 at 3.08 and 4 at 3.21 Å) and 4 Ca at 3.56 Å", "Ca2": "8 Zn (4 at 3.03, 2 at 3.10 and 2 at 3.24 Å) and 4 Ca (2 at 3.52 and 2 at 3.60 Å)", "Ca3": "8 Zn (4 at 3.18, 2 at 3.19 and 2 at 3.21 Å) and 6 Ca (2 at 3.52, 2 at 3.56 and 2 at 3.60 Å)", "Mg": "8 Zn (4 at 2.91 and 4 at 2.98 Å) [cube]", "Zn1": "2 Mg at 2.98 Å, 6 Ca (2 at 3.10 and 4 at 3.21 Å) and 1 Zn at 3.21 Å", "Zn2": "1 Mg at 2.91 Å, 7 Ca at 3.03 to 3.24 Å and 1 Zn at 3.32 Å"}, "shortest_distances_of_other_pairs_Å": {"Ca–Mg": 3.6}, "lowest_mixture_of_other_formulas": [{"formula": "CaZn", "space_group": "Pnma", "share_of_atoms": 0.5, "formation_energy_eV_per_atom": -0.252, "structure_is_by_analogy": true}, {"formula": "CaZn2", "space_group": "Imma", "share_of_atoms": 0.375, "formation_energy_eV_per_atom": -0.318, "structure_is_from": "the Materials Project"}, {"formula": "CaMg2", "space_group": "P6_3/mmc", "share_of_atoms": 0.125, "formation_energy_eV_per_atom": -0.131, "structure_is_from": "the Materials Project"}], "energy_above_that_mixture_meV_per_atom": 66}, "structure": {"cell": {"a": 5.033, "b": 7.203, "c": 15.263}, "sites": [["Ca", "2a", 0, 0, 0], ["Ca", "4i", 0, 0, 0.3264], ["Ca", "4j", 0.5, 0, 0.1647], ["Mg", "2d", 0.5, 0, 0.5], ["Zn", "4h", 0, 0.2225, 0.5], ["Zn", "8l", 0, 0.2694, 0.1567]], "relaxed_in": "r²SCAN", "before_relaxation": {"source": "a calculated one from the Alexandria database", "space_group": "Immm", "cell": {"a": 5.075, "b": 7.318, "c": 15.333}, "sites": [["Ca", "2a", 0, 0, 0], ["Ca", "4i", 0, 0, 0.3295], ["Ca", "4j", 0.5, 0, 0.1655], ["Mg", "2d", 0.5, 0, 0.5], ["Zn", "4h", 0, 0.2298, 0.5], ["Zn", "8l", 0, 0.2643, 0.1583]]}}, "notes_on_the_results": {"notes": ["No lower state came from starting with parallel or opposed spins."]}, "run_times": {"relaxation_and_ground_state": ["The learned potential PET-MAD, first guess at the structure, which DFT may not use (12 atoms): 10 s on 4 vCPUs (AMD EPYC).", "r²SCAN single point, 10 runs (12 atoms): from 12 s (128 k-points, light settings) to 32 s (135 k-points, spin-polarised, light settings) on 4 vCPUs, summing to 3.9 min.", "r²SCAN single point, 2 runs: 12 s (12 atoms, 320 k-points) and 18 s (24 atoms, 64 k-points, spin-polarised, light settings) on 16 vCPUs (AMD EPYC).", "r²SCAN relaxation (12 atoms, 144 k-points, 5 steps): 12 s on 16 vCPUs (AMD EPYC).", "r²SCAN single point with band energies (12 atoms, 160 k-points, bands at 162 k-points): 18 s on 16 vCPUs (AMD EPYC).", "Together these used 32 vCPU-minutes."]}}